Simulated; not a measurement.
{"formula": "Zn8TeSe7", "space_group": "F-43m", "property": "vacancy", "of": {"defect": "Te vacancy", "charge": 0}, "method": {"name": "r²SCAN supercell, relaxed in a fixed cell", "program": "dft", "known_error": "In 25 pure metals the vacancy's energy was 0.3 eV from the measured one on average and up to 1.1 eV off, and five vacancies other than O's in compounds with a gap were 0.2 to 1.1 eV too low; no alloy or metallic compound was checked, and of magnetic compounds only two oxides, whose O vacancies were 0.3 and 0.9 eV too high."}, "notes": ["It is in a supercell of 64 atoms that repeats every 11.4 Å.", "In the compound the chemical potential of Te is at most its element's, and wherever it is lower, the vacancy costs less by as much.", "Only the neutral defect was calculated, though in a crystal with a gap a charged one may cost less.", "The values leave out spin–orbit coupling.", "The remaining notes are on the crystal's structure and ground state.", "The gap in r²SCAN is typically 20 to 30% too narrow, by our tests.", "With spin–orbit coupling a gap in r²SCAN is usually too narrow, so it needn't be nearer the real one than the gap without."], "structure": {"cell": {"a": 11.449}, "sites": [["Zn", "16e", 0.1299, 0.1299, 0.1299], ["Zn", "16e", 0.6247, 0.6247, 0.6247], ["Te", "4a", 0, 0, 0], ["Se", "4b", 0.5, 0.5, 0.5], ["Se", "24g", 0.5005, 0.25, 0.25]], "relaxed_in": "r²SCAN", "starting_structure": "an ordered model of a disordered alloy, made by putting other elements into a structure from the Materials Project or the Crystallography Open Database and relaxing it with the learned potential PET-OMat"}, "values": {"formation_energy_with_its_atom_put_in_its_element_eV": 3.11, "the_same_with_no_atom_moved_eV": 4.13, "element_as": "trigonal Te (space group P3_121)", "change_of_net_moment_muB": 0.0}, "ground_state": {"method": "r²SCAN", "program": "dft", "energy_above_hull_meV_per_atom": 13, "magnetic_order": "none"}, "notes_on_the_results": {"notes": ["Relaxing moves the nearest atoms: 4 Zn by between 0.71 Å inwards and 0.34 Å outwards. The distances that shorten by 0.4 Å or more, to under 3.6 Å, are 3 Zn–Zn from 4.21 to 2.94 Å.", "The crystal's gap in r²SCAN is 1.60 eV, and the vacancy leaves no level deep in it, and no free electrons or holes. Its filled levels lie in the valence band or near it, so any electrons that it frees lie that low, which doesn't rule out a deep donor.", "A learned potential (PET-OMat) gave DFT its first guess. It also pushed the atoms around this vacancy to look for other minima, and found two low ones. One of those led DFT to the form that counts. Such a search can miss a still lower one. Also relaxed: the same site from its first guess, 0.15 eV higher (its largest move is Zn's 0.53 Å and its shortest new contact is Zn–Zn at 3.34 Å)."]}, "run_times": {"this_property": ["The learned potential PET-OMat, relaxations of a supercell with a vacancy (63 atoms, 1 defect position): 47 s on 16 vCPUs (AMD EPYC).", "r²SCAN relaxation in a fixed cell, 5 runs (4 k-points): from 15 s (63 atoms, 4 steps) to 41 s (63 atoms, 7 steps) on 16 vCPUs (AMD EPYC), summing to 2.1 min.", "r²SCAN single point, 6 runs (63 atoms): from 22 s (4 k-points, spin-polarised) to 56 s (3×3×3 k-mesh) on 16 vCPUs (AMD EPYC), summing to 3.4 min.", "r²SCAN single point, 6 runs: from 26 s (16 atoms, 108 k-points) to 84 s (63 atoms, 4 k-points, spin-polarised) on 4 vCPUs (AMD EPYC), summing to 5.7 min.", "Together these used 2.1 vCPU-hours.", "Its runs, timed or not, include those on the perfect crystal, but not any shared ones behind its element's energy."]}}